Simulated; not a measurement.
{"formula": "CaPdAlGe2", "space_group": "I-4m2", "property": "optical response and colour of a metal", "method": {"name": "r²SCAN", "program": "dft", "known_error": "In our tests on 21 metals, its reflectance near 633 nm missed the measured one by 4 percentage points in the median, but by 19 to 28 in copper, TiN and AuAl₂, and in an earlier test by 38 in VN."}, "notes": ["The spectrum is that of independent particles, without local fields or spin–orbit coupling. The free electrons' damping isn't calculated, but taken as 0.1 eV. The transitions between bands are smeared by 0.1 eV, and their lifetimes, which would smooth peaks and dips, are left out.", "A reflectance is a flat surface's at normal incidence, and the colour is that of its mirror reflection in daylight. They and ε are means over polarisations. The film is free-standing and has that mean ε, and the sunlight is AM1.5G. The sphere is far smaller than the wavelength, and a value for a range is a mean over photon energy. The dip is the lowest clear local minimum from 390 to 750 nm, and its place is only rough.", "The lowest plasmon is taken as the first energy at which ε₁ rises through zero with an ε₂ under 2, or under 5 if that zero is sharp. The strongest peak of energy loss can lie far higher. Over 8 eV ε₁ often grazes zero, so the plasmon can be many eV wide, and another zero could have counted. Its energy hasn't been tested against measurement."], "structure": {"cell": {"a": 4.144, "c": 10.895}, "sites": [["Ca", "2a", 0, 0, 0], ["Pd", "2c", 0, 0.5, 0.25], ["Al", "2d", 0, 0.5, 0.75], ["Ge", "4e", 0, 0, 0.3869]], "relaxed_in": "r²SCAN", "starting_structure": "a calculated one from the Alexandria database"}, "values": {"unscreened_plasma_energy_of_free_electrons_eV": 4.48, "least_unscreened_plasma_energy_over_polarisations_eV": 3.75, "polarisation_of_plasmon_and_onset": "across c", "lowest_plasmon_eV": 14.81, "interband_onset_eV": null, "reflectance_percent": {"450 nm": 49, "550 nm": 45, "633 nm": 45, "650 nm": 46}, "permittivity_at_633_nm": {"ε1": 1.8, "ε2": 18}, "dip_in_reflectance": {"wavelength_nm": 590, "reflectance_percent": 44}, "interband_ε2": {"0.5 eV": 9.9, "0.75 eV": 10, "1 eV": 13, "1.25 eV": 15, "1.5 eV": 18, "2 eV": 17, "3 eV": 18, "5 eV": 9.2}, "colour_CIELAB": {"L*": 73, "a*": 1, "b*": -4, "C*": 4}, "sunlight_absorbed_by_an_opaque_piece_percent": 49, "daylight_through_a_10_nm_film_percent": 30, "width_of_hyperbolic_range_eV": 0.12, "absorption_of_a_small_sphere_in_water_um2_per_um3": {"400 to 700 nm": 12, "700 to 1350 nm": 7.5}, "mean_interband_ε2_from_800_to_2500_nm": 13}, "ground_state": {"method": "r²SCAN", "program": "dft", "energy_above_hull_meV_per_atom": 89, "magnetic_order": "none"}, "notes_on_the_results": {"notes": ["The free electrons' plasma energy is 4.48 eV (4.8 across c and 3.7 along c). The plasmon is given for light polarised across c, where the crystal conducts best. That polarisation's ε₁ first rises through zero at 1.32 eV, but with an ε₂ of 13 that is too damped to count as a plasmon. The lowest zero that is sharp, or has little loss, is the plasmon at 14.81 eV.", "Up to 8 eV, the mean ε₂ of the transitions between bands has local peaks of 23 at 1.7 eV and 18 at 2.9 eV. For light polarised across c, the ε₂ of the transitions between bands is already over 1 at 0.3 eV, the lowest energy that is looked at, so no onset is given. A clear window, in which it stays under 1 just above the plasmon, is looked for only where the plasmon lies under 5 eV.", "At 633 nm, by axis, ε is 5.0 + 9.5i across c and −4.6 + 35i along c. Depending on the polarisation, it reflects 35% across c and 64% along c, a contrast of 29 points.", "The absorption of a small sphere of it in water has no strong, clear peak between 0.5 and 5 eV, but rises to 56 μm² per μm³ by 5 eV. The sphere's plasmon needs ε₁ near −3.5 and a small ε₂.", "From 0.73 eV to 0.85 eV the crystal is hyperbolic: ε₁ is negative for one polarisation and positive for another, and in both larger in size than ε₂. The loss matters least at 0.80 eV, where ε is −18 + 15i across c and 17 + 15i along c. Its lower end is set by the positive ε₁, and just beyond it ε is 12 + 12i along c. Its upper end is set by the negative ε₁, and just beyond it ε is −14 + 14i across c."]}, "run_times": {"this_property": ["r²SCAN single point with independent-particle optics (5 atoms, 800 k-points, 400-point k-mesh for the optics, 68 bands, k·p interpolation between the k-points): 61 s on 4 vCPUs (Intel Xeon)."]}}